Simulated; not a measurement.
{"guest": "F", "face": "CoAl(110)", "about": "F on the face and between the atoms under it. That bears on whether it gathers at the face of a growing film of CoAl, or is buried in it. The face was cut from the crystal with a = 2.84 Å, with Al and Co outermost. It's the face that NiAl and RhAl have lowest in rev-vdW-DF2, and its surface energy is 5% above that of CoAl's own lowest, (210), at the middle of the film's range of chemical potentials. In r²SCAN+rVV10 a thinner clean slab has a lower magnetic state, which isn't used.", "coverage": "3 F atoms in the cell, or 4.4 on each nm². One goes under the face while the others stay on their sites.", "method": "Plane-wave PAW DFT in VASP 6.6.1, with its usual datasets at 450 eV. rev-vdW-DF2 made the structures, from the proposals of the learned potential PET-MAD. RPBE, BEEF-vdW and r²SCAN+rVV10 are single points on those, with all lengths scaled to each one's own lattice. The face is an ideal one, in a small cell with no other defect, and energies are electronic unless they say otherwise. The slab is Al36Co36, 10.1 Å thick with its lowest 24 atoms held, in a cell of 0.68 nm² by 23.5 Å. Its k-mesh is 3×3 for structures and 4×4 shifted for energies, which are extrapolated from a Gaussian smearing of 0.2 eV, and have a dipole correction. The slab's runs have no spin, and each state was tested for a magnet from one start in rev-vdW-DF2. Against rev-vdW-DF2's, lengths are +1.3% in RPBE, +0.7% in BEEF-vdW, -0.7% in r²SCAN+rVV10. A depth is measured from the surface that a ball of radius 4 Å traces as it rolls over the film's nuclei. An atom is on the face where that is negative, shallow down to 2.15 Å, and deep from there to 4.3 Å.", "search": "PET-MAD relaxed 64 layers on the lone atom's sites, and DFT 3 of them. The layer is the lowest whose atoms all stay apart and on the face. It was then lowered by 1 move of a single atom to a better site on the face. The atom that goes under is PET-MAD's most weakly bound, among those whose removal moves no other by over 0.9 Å, if there are any. PET-MAD relaxed 480 starts of that atom, on the face and under it, and found 152 minima that leave the other atoms on their sites. DFT relaxed the lowest few of each zone, and also started in up to three shallow holes where PET-MAD has no minimum. A zone's state is the lowest that ended there. Any structure in which whole planes of the film had slid was set aside, even if lower, since these values are for the unfaulted film. PET-MAD then tried 96 bands between near minima, and 48 pushes of the atom. A top is the highest saddle that DFT converged on the lowest route that was found between two states, and was followed down on both sides. A route may begin at any site on the face whose depth is less than −0.8 Å, since moves along the face are taken to be easier. A lower state or route may exist, and a hop this near the face needn't have the bulk's barrier.", "known_errors": ["Our check against measurements, mostly quoted ones, had only lone atoms in pure metals, with no halogen and only two on a lattice site. It added the interstitials' zero-point energies. For the deepest H's energy against the enthalpy of solution in the bulk, in 14 cases (H), rev-vdW-DF2 was off by a mean 0.11 eV (24% of their mean size), and by 21% in the changes between them, which met our mark. The first figure is 42% in RPBE, 52% in BEEF-vdW and 23% in r²SCAN+rVV10. For the face's state against the deepest, beside the enthalpy of segregation, in 15 cases (C, S, Si and H), rev-vdW-DF2 was off by a mean 0.29 eV (23% of their mean size), and by 56% in the changes between them, which missed our mark. The first figure is 25% in RPBE, 25% in BEEF-vdW and 30% in r²SCAN+rVV10. Those on a lattice site were off by 0.70 eV (50%) and 0.75 eV (79%), against measurements that we had marked beforehand as weak.", "For the barriers against measured ones, most of which are of diffusion in the bulk and were set beside the inner hop's, in 15 cases (C, H, N and O), rev-vdW-DF2 was off by a mean 0.24 eV (18% of their mean size), and by 34% in the changes between them, which missed our mark. The first figure is 17% in RPBE, 19% in BEEF-vdW and 19% in r²SCAN+rVV10.", "In random samples, the differences between a case's states and tops moved by a mean 0.01 eV (1% of their mean size) and at most 0.10 eV, in 174 cases, with two more k-points each way in rev-vdW-DF2. Lone atoms' formation energies then moved by a mean 0.01 eV (1% of their mean size) and at most 0.14 eV, in 171 cases. The Bader charges' grid wasn't tested.", "Our DFT code, a second code with its own datasets, differed on the energies between states and tops by a mean 0.02 eV (1% of their mean size) and at most 0.14 eV, in 122 cases, and in r²SCAN+rVV10 by a mean 0.02 eV (1% of their mean size) and at most 0.15 eV, in 122 cases. It didn't repeat the formation energies.", "On lattice sites, a larger slab moved those differences in rev-vdW-DF2 by a mean 0.11 eV (13% of their mean size) and at most 0.53 eV, in 18 cases, and the formation energies by a mean 0.09 eV (5% of their mean size) and at most 0.59 eV, in 20 cases.", "Between the atoms, a larger slab moved those differences in rev-vdW-DF2 by a mean 0.08 eV (4% of their mean size) and at most 0.37 eV, in 9 cases, and the formation energies by a mean 0.05 eV (4% of their mean size) and at most 0.20 eV, in 9 cases.", "With three times the starts, on the same potential, 1 of 119 states and 1 of 15 tops were new or over 0.05 eV lower."], "states": {"on the face": {"mean_formation_energy_eV": {"from": "HF less ½ H2, in the gas", "rev-vdW-DF2": -1.12, "RPBE": -0.77, "BEEF-vdW": -1.06, "r²SCAN+rVV10": -1.26, "range": "0.49 eV, 47% of their mean size", "signs": "agree"}, "in_rev-vdW-DF2": {"depth_Å": -1.57, "height_over_the_clean_face's_outermost_atoms_Å": 1.29, "nearest_neighbours_Å": {"Al": [1.98, 1.99], "Co": [2.11]}, "nearest_other_guest_Å": 2.84, "bader_charge_e": -0.88, "largest_move_of_a_film_atom_Å": 0.17, "strain_energy_of_the_film_without_its_guests_on_the_structures_mesh_eV": 0.4, "wavenumbers_cm-1": "157 186 335", "it_and_its_neighbours_Å": "F 0.00 0.00 1.29; Al -0.22 -1.57 0.10; Al -1.16 1.10 0.10; Co 1.36 0.49 -0.25; F -0.95 2.67 1.29; F 0.94 -2.67 1.29"}}, "shallow": {"energy_over_that_on_the_face_eV": {"rev-vdW-DF2": 4.36, "RPBE": 4.5, "BEEF-vdW": 4.49, "r²SCAN+rVV10": 4.79, "range": "0.43 eV, 9% of their mean size", "signs": "agree"}, "in_rev-vdW-DF2": {"depth_Å": 1.52, "height_over_the_clean_face's_outermost_atoms_Å": -1.39, "nearest_neighbours_Å": {"Al": [1.86, 1.96], "Co": [1.93, 1.93]}, "nearest_other_guest_Å": 4.83, "bader_charge_e": -0.95, "largest_move_of_a_film_atom_Å": 0.55, "strain_energy_of_the_film_without_its_guests_on_the_structures_mesh_eV": 1.8, "wavenumbers_cm-1": "291 360 450", "it_and_its_neighbours_Å": "F 0.00 0.00 -1.39; Al 1.62 0.57 -2.12; Co -1.06 1.43 -2.13; Co 0.08 -1.78 -2.14; Al -0.35 -0.10 0.54; F -3.08 -2.53 1.35; F -3.99 0.00 1.34"}}, "deep": {"energy_over_that_on_the_face_eV": {"rev-vdW-DF2": 4.48, "RPBE": 4.57, "BEEF-vdW": 4.63, "r²SCAN+rVV10": 4.96, "range": "0.48 eV, 10% of their mean size", "signs": "agree"}, "in_rev-vdW-DF2": {"depth_Å": 2.35, "height_over_the_clean_face's_outermost_atoms_Å": -2.23, "nearest_neighbours_Å": {"Co": [1.89, 1.89], "Al": [1.94, 1.98, 2.23]}, "nearest_other_guest_Å": 4.09, "bader_charge_e": -0.99, "largest_move_of_a_film_atom_Å": 0.51, "strain_energy_of_the_film_without_its_guests_on_the_structures_mesh_eV": 2.38, "wavenumbers_cm-1": "206 239 550", "it_and_its_neighbours_Å": "F 0.00 0.00 -2.23; Co 0.83 -1.67 -1.90; Co -0.42 1.82 -1.92; Al -1.83 -0.63 -2.09; Al 0.15 0.07 -4.21; Al 2.10 0.75 -2.07; F 1.30 -1.01 1.52; F 0.40 1.60 1.52"}}}, "barriers": {"rates": "By transition-state theory for one atom, at kT/h over the highest in free energy of the top and the two states, with no tunnelling or count of equivalent paths. Only that atom vibrates, harmonically and as in rev-vdW-DF2, with modes under 50 cm⁻¹ raised to that. At a top it has the two modes across its own motion.", "°C": [200, 300, 400], "from the face to the shallow state": {"route": "PET-MAD's route has 1 saddle. DFT tried the tops of 2 routes.", "inward": {"barrier_eV": {"rev-vdW-DF2": 4.44, "RPBE": 4.56, "BEEF-vdW": 4.52, "r²SCAN+rVV10": 4.92, "range": "0.48 eV, 10% of their mean size"}, "rev-vdW-DF2_zero_point_change_to_the_top_eV": 0.0, "rev-vdW-DF2_prefactor_at_300_°C_per_s": "2.9e+12", "log10_rate_constant_per_s": {"rev-vdW-DF2": [-34.8, -26.5, -20.7], "RPBE": [-36.0, -27.6, -21.6], "BEEF-vdW": [-35.6, -27.2, -21.3], "r²SCAN+rVV10": [-40.0, -30.8, -24.4], "range": [5.2, 4.3, 3.7]}}, "outward": {"barrier_eV": {"rev-vdW-DF2": 0.08, "RPBE": 0.06, "BEEF-vdW": 0.03, "r²SCAN+rVV10": 0.13, "range": "0.10 eV, of values near zero"}, "rev-vdW-DF2_zero_point_change_to_the_top_eV": -0.03, "rev-vdW-DF2_prefactor_at_300_°C_per_s": "8.7e+12", "log10_rate_constant_per_s": {"rev-vdW-DF2": [12.4, 12.5, 12.6], "RPBE": [12.6, 12.7, 12.7], "BEEF-vdW": [12.9, 12.9, 13.0], "r²SCAN+rVV10": [11.8, 12.0, 12.2], "range": [1.1, 0.9, 0.8]}}, "top_in_rev-vdW-DF2": {"depth_Å": 1.13, "height_over_the_clean_face's_outermost_atoms_Å": -1.05, "nearest_neighbours_Å": {"Al": [1.84, 1.9], "Co": [2.09, 2.1, 2.27]}, "nearest_other_guest_Å": 4.86, "bader_charge_e": -0.98, "largest_move_of_a_film_atom_Å": 0.68, "strain_energy_of_the_film_without_its_guests_on_the_structures_mesh_eV": 1.85, "wavenumbers_cm-1": "240 402", "it_and_its_neighbours_Å": "F 0.00 0.00 -1.05; Al 1.36 0.46 -2.20; Al -0.75 -0.25 0.68; Co -1.29 1.20 -2.16; Co -0.22 -1.77 -2.16; Co 1.79 -1.07 -0.15; F -3.39 -2.65 1.36; F 4.23 -0.07 1.34"}, "minima_on_its_two_sides_in_rev-vdW-DF2": {"outer": {"is": "on the face", "depth_Å": -1.67, "eV_against_the_top_on_the_structures_mesh": -4.01}, "inner": {"is": "shallow", "depth_Å": 1.52, "eV_against_the_top_on_the_structures_mesh": -0.05}}}, "from the shallow state to the deep state": {"route": "PET-MAD's route has 6 saddles, of which DFT tried the highest 1. DFT tried the tops of 2 routes.", "methods_in_which_the_top_lies_under_a_state_so_that_the_barrier_is_only_the_rise": ["RPBE", "r²SCAN+rVV10"], "inward": {"no_single_barrier_or_rate": "In rev-vdW-DF2 on the structures' mesh, the route passes a minimum 3.87 eV under this state, at a depth of -1.1 Å, from which it has to climb 3.95 eV. That minimum would hold the atom, and the top's height wouldn't give the time that this way takes.", "top_over_this_state_eV": {"rev-vdW-DF2": 0.11, "RPBE": 0.04, "BEEF-vdW": 0.11, "r²SCAN+rVV10": 0.11, "range": "0.07 eV, of values near zero"}}, "outward": {"no_single_barrier_or_rate": "In rev-vdW-DF2 on the structures' mesh, the route passes a minimum 3.94 eV under this state, at a depth of -1.1 Å, from which it has to climb 3.87 eV. That minimum would hold the atom, and the top's height wouldn't give the time that this way takes.", "top_over_this_state_eV": {"rev-vdW-DF2": -0.01, "RPBE": -0.03, "BEEF-vdW": -0.02, "r²SCAN+rVV10": -0.06, "range": "0.05 eV, of values near zero"}}, "top_in_rev-vdW-DF2": {"depth_Å": 2.25, "height_over_the_clean_face's_outermost_atoms_Å": -2.04, "nearest_neighbours_Å": {"Co": [1.86, 1.87], "Al": [1.91, 2.15, 2.26]}, "nearest_other_guest_Å": 3.96, "bader_charge_e": -0.97, "largest_move_of_a_film_atom_Å": 0.62, "strain_energy_of_the_film_without_its_guests_on_the_structures_mesh_eV": 2.42, "wavenumbers_cm-1": "246 603", "it_and_its_neighbours_Å": "F 0.00 0.00 -2.04; Co -0.38 1.82 -2.02; Co 0.87 -1.65 -1.95; Al -1.81 -0.60 -2.09; Al 0.18 0.09 -4.18; Al 2.12 0.78 -2.06; F 1.37 -1.11 1.51; F 0.68 1.44 1.61"}, "minima_on_its_two_sides_in_rev-vdW-DF2": {"outer": {"is": "with one of the film's atoms moved by over 1.5 Å", "depth_Å": -1.11, "eV_against_the_top_on_the_structures_mesh": -3.95}, "inner": {"is": "deep", "depth_Å": 2.34, "eV_against_the_top_on_the_structures_mesh": -0.01}}}}, "doubts": ["Some of these results are doubtful; see the notes after them."], "notes_on_the_results": {"doubts": ["The deep state isn't the lowest that was found. A structure with one of the film's atoms moved by over 1.5 Å lies 1.51 eV lower, in rev-vdW-DF2 on the structures' mesh, and such structures weren't sought for themselves.", "The top before the deep state may be too high, as another route couldn't be settled in DFT. Its proposed saddle didn't converge."]}, "run_times": ["rev-vdW-DF2 single points on a crystal at several volumes in VASP (2 atoms): 338 s on 16 vCPUs (AMD EPYC).", "RPBE single points on a crystal at several volumes in VASP (2 atoms): 24 s on 16 vCPUs (AMD EPYC).", "BEEF-vdW single points on a crystal at several volumes in VASP (2 atoms): 388 s on 16 vCPUs (AMD EPYC).", "r²SCAN+rVV10 single points on a crystal at several volumes in VASP (2 atoms): 83 s on 16 vCPUs (AMD EPYC).", "a search with the learned potential PET-MAD, 11 runs (72 to 75 atoms): 16 to 5,196 s each on 16 vCPUs (AMD EPYC, Intel Xeon).", "rev-vdW-DF2 relaxation of a slab in VASP, with the learned potential PET-MAD choosing the steps, 23 runs (72 to 75 atoms): 583 to 6,120 s each on 16 vCPUs (AMD EPYC, Intel Xeon).", "rev-vdW-DF2 single point on a slab in VASP, with Bader's charges by critic2, 10 runs (72 to 75 atoms): 592 to 980 s each on 16 vCPUs (AMD EPYC, Intel Xeon).", "RPBE, BEEF-vdW and r²SCAN+rVV10 single points on a slab in VASP, 6 runs (72 to 75 atoms): 2,557 to 3,601 s each on 16 vCPUs (AMD EPYC, Intel Xeon).", "rev-vdW-DF2 test for spin in VASP (72 atoms): 4,205 s on 16 vCPUs (Intel Xeon).", "rev-vdW-DF2 test for spin, force constants of a guest, and single point without it in VASP, 6 runs (75 atoms): 2,916 to 9,835 s each on 16 vCPUs (AMD EPYC, Intel Xeon).", "rev-vdW-DF2 search for a saddle in VASP, with the learned potential PET-MAD choosing the steps, 4 runs (75 atoms): 1,166 to 2,203 s each on 16 vCPUs (AMD EPYC, Intel Xeon).", "rev-vdW-DF2 relaxations from a saddle's two sides in VASP, with the learned potential PET-MAD choosing the steps, 2 runs (75 atoms): 4,915 to 5,812 s each on 16 vCPUs (AMD EPYC).", "rev-vdW-DF2 band between two minima in VASP, with the learned potential PET-MAD choosing the steps (75 atoms): 15,500 s on 32 vCPUs (Intel Xeon).", "rev-vdW-DF2 relaxation of a molecule, and its single points in four functionals, in VASP, 2 runs (2 atoms): 132 to 278 s each on 16 vCPUs (AMD EPYC, Intel Xeon)."]}